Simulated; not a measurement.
{"property": "binding of a point defect to a dislocation", "host": "Si", "host_structure": "diamond-cubic", "dislocation": "90° Shockley partial", "burgers_vector": "1/6⟨112⟩, 2.22 Å long", "line": "⟨110⟩", "glide_plane": "{111}", "form": "glide set, with the double-period reconstruction", "defect": "Fe in place of Si", "series": ["Substitutes for Si, and its vacancy, at the 90° Shockley partial (double period) in Si, by defect", "Fe in place of Si at the dislocations of Si, by dislocation", "Substitutional Fe at the 90° Shockley partial (double period) in diamond-cubic elements, by host"], "definition": "The defect's energy in the perfect crystal less that at its best place found at the core, each over the same cell without it, so that a positive value means attraction. The defect is defined by the atoms added and removed, and may take any shape. The main value has the Fermi level at the middle of each method's own gap, and on each side the charge that HSE06 makes stable there, among those found. The cores' own bands keep their filling.", "cell": "A periodic cell of 576 atoms, 15.4 Å long along the line, has two straight dislocations of opposite sign, joined by a ribbon of intrinsic stacking fault. Each lies 19 Å from the nearest other, and the cell was strained to cancel its mean stress, except along the line. One dislocation takes the defect.", "method": "Plane-wave PAW DFT in our DFT code, at 0 K, with no vibrations or spin–orbit coupling. Every run has a cutoff of 330 eV (the middle of its fade, and below the program's default for many elements) and Gaussian smearing of 0.01 eV. r²SCAN relaxed the structures, at its own lattice. The values in HSE06 and a dielectric-dependent r²SCAN hybrid (8.5% exact exchange, which is 1/ε∞ in r²SCAN) are single points on those. Each supercell's energy follows our DFT code's search for lower electronic states, magnetic ones included. The reference is a perfect supercell of 576 atoms with the same length along the line. Forces are under 0.02 eV/Å, at the k-point (¼, ¼, ¼). Charged cells have Kumagai and Oba's correction, with r²SCAN's static permittivity (a mean of 11.7), and the two cells are aligned by the potential at the atoms farthest from the cores. A charge counts only where our own test finds its carriers bound to the defect, and not spread through the cell or along a core. A carrier that only a hybrid's own relaxation would trap is missed.", "search": "At the core the learned potential PET-OMat made 79 relaxations, from unlike sites and from random leaps. At each charge of the main search another learned potential relaxed 59 starts. DFT relaxed 21 structures: the lowest of those and some sites picked for their strain or bonding, and at other charges its own lowest and some with a bond opened, and some for their likeness to the crystal's best. The perfect crystal was searched likewise, with 10 in DFT.", "known_errors": "This kind of calculation missed its small check against measurements. In Si, r²SCAN binds neutral O 44% and neutral B 90% more strongly than measured, and neutral Au 53% more weakly, though measurements average over sites. A weaker check of sites, mostly against images of nitride alloys, passed with 9 of 10: in eight cases in GaN, AlN and diamond (four from one experiment) r²SCAN puts the solute on the observed side of the core, as its size alone would, and in GaN it picks the dislocation that gathers more Al, but not the one that gathers more Mg. Binding energies in other hosts, and the charge levels, are unchecked. In 15 repeats, a cell with 1.8 times the atoms changed r²SCAN's binding by 0.025 eV (3%) on average, and by up to 0.08 eV (20%) for a charged dopant in GaAs. In 5, a longer line changed it by 0.016 eV (1%) on average. In 29 random cases, two searches from different seeds, one twice as wide and neither with exchanges of atoms, gave main values within 0.05 eV in 25. For a vacancy and an interstitial in SiC they differed by 0.6 and 0.7 eV (19 and 66%). In 6 cases the energy at some charge differed by over 0.1 eV, so the other charges and the levels are less sure. On 67 bindings in 14 semiconductors, r²SCAN in VASP differed by 0.024 eV (2%) on average, and at most by 0.18 eV (43%), for Cu in InP. That leaves out five in which VASP ended in another spin state, and those in which it gave no value. In 58 tests of r²SCAN, PBEsol and RPBE on small cells, these settings gave forces within 0.5% of those at 600 eV with the default cores.", "charge": {"at_the_core": -1, "in_the_perfect_crystal": -1}, "binding_energy_eV": {"r²SCAN": 0.95, "HSE06": 1.0, "dielectric-dependent r²SCAN hybrid": 0.92}, "by_charge": {"+2": {"r²SCAN at the core": "leaves holes in a band", "r²SCAN in the perfect crystal": "4 Si at 2.38 Å, 2.0 μB, and metastable, as freeing carriers to a band gains 0.13 eV"}, "+1": {"r²SCAN at the core": "5 Si at 2.40–2.82 Å, 3.0 μB, and metastable, as freeing carriers to a band gains 0.15 eV"}, "−1": {"r²SCAN at the core": "4 Si at 2.31–2.38 Å, 3.0 μB", "r²SCAN in the perfect crystal": "4 Si at 2.37 Å, 5.0 μB", "binding_eV": {"r²SCAN": 0.95, "HSE06": 1.0}}, "−2": {"r²SCAN at the core": "5 Si at 2.17–2.69 Å, 2.0 μB, but not stable while the clean core is neutral, so the core itself may hold these carriers", "r²SCAN in the perfect crystal": "leaves electrons in a band"}}, "charge_levels": {"about": "Transitions between the charges that count, in eV above the perfect crystal's valence edge, so with no shallow, hydrogen-like ones. HSE06 has only the charges that r²SCAN makes stable in or near its gap, at the core or in the crystal. The core's are given only within the window in which the clean core stays neutral, as judged by the clean array's bands and by opening a bond to trap two carriers.", "HSE06": {"crystal's_gap": 1.15, "in_the_perfect_crystal": {"+1/0": 0.11, "0/−1": 0.4}, "window": [0.09], "at_the_core": {"+1/0": 0.18, "0/−1": 0.41}, "binding_eV_with_the_Fermi_level_at_the_window's_ends": [1.08, 1.0]}}, "by_place": {"about": "r²SCAN's binding at each unlike place that it relaxed, with the charge 0 there and in the perfect crystal.", "columns": ["x from the core's middle (Å)", "y", "the clean site's volume (% over the crystal's)", "nearest atoms", "binding (eV)"], "rows": [[0.8, -0.4, 0.8, "4 Si at 2.31–2.42 Å, with 2 μB, for 4 in the crystal"], [0.8, -0.4, 0.0], [-0.8, -0.5, 0.8], [-0.6, 0.5, 2.2, "4 Si at 2.34–2.40 Å"], [0.1, 2.8, 6.6, "4 Si at 2.39–2.43 Å"], [-2.3, -3.4, -5.9, "4 Si at 2.26–2.30 Å, with 2 μB, for 4 in the crystal"], [10.0, 10.0, 0.1, "4 Si at 2.37–2.38 Å", 0.04, "between the dislocations"]]}, "structures_in_r²SCAN": {"about": "Of the main states. Atoms are given in Å from the guest, with z along the line, and at the core y normal to {111}. The crystal's nearest neighbours are 2.36 Å apart. A Löwdin charge depends on its basis, and suits only a comparison of the two places.", "clean_core": {"period_ang": 7.7, "in_7.70_ang_of_line": {"rings_of_3_4_5_or_7_atoms": {"5": 4, "7": 8}, "atoms_without_their_four_usual_neighbours": {}}, "shortest_and_longest_bonds_ang": {"Si–Si": [2.31, 2.46]}, "least_and_greatest_bond_angle_deg": [94, 134]}, "at_the_core": {"ang_from_the_core's_middle": 0.7, "side": "away from the extra half-plane (stretched)", "clean_site's_Voronoi_volume_percent_over_the_crystal's": 2.2, "clean_site's_neighbours": {"Si": 4}, "electron's_potential_energy_at_the_clean_site_over_the_far_atoms'_eV": -0.12, "nearest_atoms": "4 Si at 2.31–2.38 Å", "ang_off_its_site": 0.25, "host_atoms_that_moved_over_0.3_bonds": 0, "Lowdin_charge_e": 0.76, "moment_added_to_the_cell_muB": 3.0, "guest's_Hirshfeld_moment_muB": 2.68, "charge_correction_eV": 0.06, "atoms": ["Fe 0.00 0.00 0.00", "Si 0.92 -0.86 -1.93", "Si -0.17 -0.94 2.15", "Si 0.56 2.23 -0.56", "Si -2.13 -0.89 -0.60", "Si -0.59 2.97 1.40", "Si 3.17 -0.91 -0.80", "Si 0.44 -3.17 1.54", "Si -3.37 -0.05 1.24", "Si 1.22 0.00 3.74", "Si -2.95 2.29 1.36", "Si -0.61 3.07 -2.45", "Si 0.56 -3.17 -2.37", "Si -2.34 -0.99 3.10", "Si -3.13 -0.08 -2.59", "Si 0.65 2.30 3.38", "Si -2.65 -3.18 -0.54", "Si 2.79 3.12 -0.58"]}, "in_the_perfect_crystal": {"nearest_atoms": "4 Si at 2.37 Å", "ang_off_its_site": 0.0, "host_atoms_that_moved_over_0.3_bonds": 0, "Lowdin_charge_e": 0.96, "moment_added_to_the_cell_muB": 5.0, "guest's_Hirshfeld_moment_muB": 3.45, "charge_correction_eV": 0.06, "atoms": ["Fe 0.00 0.00 0.00", "Si 1.12 -0.79 -1.93", "Si 1.12 -0.79 1.93", "Si -2.23 -0.79 0.00", "Si 0.00 2.37 0.00", "Si 0.01 -0.01 -3.84", "Si 0.01 -0.01 3.85", "Si -3.34 -0.01 -1.91", "Si -1.10 3.15 -1.91", "Si -3.34 -0.01 1.92", "Si -1.10 3.15 1.92", "Si -2.23 -3.14 0.00", "Si 3.33 -0.01 -1.93", "Si 1.12 -3.14 -1.93", "Si 3.33 -0.01 1.94", "Si 2.21 3.15 0.00", "Si 1.12 -3.14 1.94"]}}, "run_times": ["r²SCAN relaxation of the host alone in the dipole's cell, with a search for lower electronic states, in our DFT code (576 atoms): 339 s on 32 vCPUs (AMD EPYC).", "a search of a defect's sites and shapes, with the learned potential PET-OMat, 2 runs (576 atoms): 228 to 280 s each on 16 vCPUs (AMD EPYC).", "r²SCAN relaxation of the defect in the dipole's cell, with a search for lower electronic states, in our DFT code, 15 runs (576 atoms): 62 to 144 s each on one H100.", "r²SCAN relaxation of the defect in the dipole's cell, with a search for lower electronic states, in our DFT code, 6 runs (576 atoms): 1,356 to 5,733 s each on 32 vCPUs (AMD EPYC, Intel Xeon).", "relaxations with a learned potential, and not DFT, 9 runs (576 atoms): 5 to 10 s each on one shared H100.", "r²SCAN relaxation of the host after the guest has left, in the dipole's cell, with a search for lower electronic states, in our DFT code, 2 runs (576 atoms): 26 to 27 s each on one H100.", "HSE06 single point of the defect in the dipole's cell, with a search for lower electronic states, in our DFT code, 4 runs (576 atoms): 103 to 265 s each on one H100.", "HSE06 single point of the host alone in the dipole's cell, with a search for lower electronic states, in our DFT code (576 atoms): 44 s on one H200.", "r²SCAN relaxation of carriers that the clean core traps, in the dipole's cell, with a search for lower electronic states, in our DFT code, 2 runs (576 atoms): 328 to 339 s each on 32 vCPUs (AMD EPYC).", "dielectric-dependent r²SCAN hybrid single point of the defect in the dipole's cell, with a search for lower electronic states, in our DFT code (576 atoms): 263 s on one H100.", "dielectric-dependent r²SCAN hybrid single point of the host alone in the dipole's cell, with a search for lower electronic states, in our DFT code (576 atoms): 54 s on one H200.", "r²SCAN relaxation of the host alone in the perfect supercell, with a search for lower electronic states, in our DFT code (576 atoms): 321 s on 32 vCPUs (AMD EPYC).", "r²SCAN relaxation of the defect in the perfect supercell, with a search for lower electronic states, in our DFT code, 10 runs (576 atoms): 1,152 to 2,491 s each on 32 vCPUs (AMD EPYC, Intel Xeon).", "HSE06 single point of the defect in the perfect supercell, with a search for lower electronic states, in our DFT code, 4 runs (576 atoms): 175 to 263 s each on one H200.", "HSE06 single point of the host alone in the perfect supercell, with a search for lower electronic states, in our DFT code (576 atoms): 47 s on one H100.", "dielectric-dependent r²SCAN hybrid single point of the defect in the perfect supercell, with a search for lower electronic states, in our DFT code (576 atoms): 203 s on one H200.", "dielectric-dependent r²SCAN hybrid single point of the host alone in the perfect supercell, with a search for lower electronic states, in our DFT code (576 atoms): 56 s on one H200."]}